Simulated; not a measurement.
{"material": "amorphous In₄₁Sn₃₉Zr₂₀ oxide", "family": "amorphous oxide semiconductors", "design": {"base": "In", "second": "Zr", "second_percent": 20, "third": "Sn", "third_percent": 39, "fourth": null, "fourth_percent": 0}, "nominal_atomic_percent": {"In": 14.67, "O": 64.22, "Sn": 13.95, "Zr": 7.16}, "method": "One cell of this glass, which learned potentials quenched from the melt and DFT then relaxed. One cell's values scatter about the glass's. Springs kept the hot anions from pairing. So fast a quench leaves more disorder than a real glass has, and the composition may really crystallise or unmix. VASP then calculated the cells in r²SCAN+rVV10 at one k-point, without spin. A cell counts as relaxed if no force is over 0.15 eV/Å. A learned potential proposes how the ions follow a strain or a field, and directions in which it slides are pinned. That can leave one cell's modulus a fifth too high. The moduli are Voigt's averages, an upper bound. Neighbours are counted within 1.32 times the cation's usual distance to its three nearest anions, and their means are over the cations. The mean bond length averages each kind of bond's median. The formation energy is from the elements' crystals and molecules, whose runs had their own cutoff and k-meshes, with no correction. The electrons' responses are plain r²SCAN's. ε∞ is from our DFT code, by perturbation theory on a 3×3×3 mesh, with the cells as VASP had relaxed them. The ions' part of κ is VASP's, with Born charges from a finite field at one k-point. The spectrum is VASP's, of independent electrons on a 3×3×3 mesh, with the empty bands raised by HSE06's shift. Tauc's line is fitted where α is 30,000 to 200,000 per cm, and no gap is given where it ends well below the cells' lowest transitions. The index is at 633 nm, from our DFT code's ε∞, with that spectrum's dispersion.", "check_against_measurements": {"summary": "Against measurements on dense films and bulk glasses of oxides and oxynitrides, this method's mean error, and its root-mean-square error in a change, were: density 1% low and 5% (45 cases); Young's modulus 18% low and 21% (29 cases); index 1% high and 3% (34 cases); dielectric constant κ 3% low and 37% (76 cases); Tauc gap 13% low and 23% (31 cases, and 1 with no value). Over amorphous materials of all sorts, they were 1% high and 2% for 50 bond lengths, and 1% high and 13% for 53 coordination numbers. No formation energy or thermal conductivity was compared. Those cases had ε∞ from VASP's finite field at one k-point, so the index and κ with our DFT code's ε∞ haven't been compared with measurements.", "properties": {"density": {"bar": "met", "least_change_taken_as_resolved": "12%"}, "Young's modulus": {"bar": "missed, with an error in a change of 21% (23% among films), against a bar of 11% and 64% for predicting no change", "least_change_taken_as_resolved": "26%"}, "refractive index": {"bar": "missed, with an error in a change of 4.1% among films, against a bar of 3.5% and 19% for predicting no change", "least_change_taken_as_resolved": "7%"}, "dielectric constant κ": {"bar": "missed, with an error in a change of 37% (45% among films), against a bar of 15% and 90% for predicting no change", "least_change_taken_as_resolved": "57%"}, "mean bond length": {"bar": "missed, with an error in a change of 2.7% among films, against a bar of 2% and 22% for predicting no change", "least_change_taken_as_resolved": "4%"}, "mean coordination number": {"bar": "missed, with an error in a change of 13% (15% among films), against a bar of 10% and 69% for predicting no change", "least_change_taken_as_resolved": "17%"}}}, "atoms_in_the_cell": {"In": 14, "O": 63, "Sn": 14, "Zr": 7}, "density_g_per_cm3": 6.553, "youngs_modulus_gpa": 125.804, "mean_coordination": 6.0, "mean_bond_length_angstrom": 2.119, "formation_energy_ev_per_atom": -2.166, "static_dielectric_constant": 17.103, "refractive_index": 2.158, "bulk_modulus_gpa": 123.826, "shear_modulus_gpa": 47.271, "electronic_dielectric_constant": 4.462, "hse06_gap_between_levels_at_gamma_ev": 2.918, "failures": [], "structure_from_the_learned_potential": {"cubic_cell_side_angstrom": 10.768, "positions_angstrom": {"In": [[5.751, 4.567, 5.032], [6.891, 9.145, 10.053], [0.002, 2.507, 9.563], [10.43, 3.969, 1.563], [2.358, 5.302, 0.137], [9.835, 10.445, 8.152], [6.258, 0.427, 7.682], [8.974, 5.497, 4.638], [7.814, 7.723, 1.737], [6.007, 10.683, 2.066], [2.661, 1.894, 1.253], [3.807, 1.285, 4.544], [7.982, 7.743, 6.994], [2.842, 4.346, 3.518]], "O": [[3.659, 3.995, 1.449], [9.06, 6.995, 3.154], [2.335, 9.955, 9.921], [6.387, 2.555, 8.117], [6.803, 0.508, 9.776], [1.382, 6.022, 6.755], [10.108, 9.628, 6.237], [3.516, 1.763, 10.059], [10.038, 10.518, 3.274], [10.756, 8.584, 1.531], [9.026, 1.738, 8.623], [8.866, 4.04, 0.037], [2.759, 8.931, 1.994], [6.921, 6.084, 0.71], [7.761, 8.82, 5.101], [4.098, 0.84, 2.512], [0.276, 8.438, 8.281], [5.237, 9.568, 0.528], [1.438, 2.998, 2.721], [7.827, 9.398, 8.204], [9.83, 1.547, 5.489], [5.721, 8.034, 6.658], [1.763, 0.874, 4.387], [4.464, 10.348, 8.273], [5.032, 7.869, 9.476], [2.191, 10.042, 6.749], [3.18, 7.686, 7.254], [0.419, 5.966, 1.03], [3.631, 4.908, 9.062], [7.931, 9.803, 1.278], [0.767, 1.018, 8.375], [4.13, 6.538, 1.082], [8.544, 7.63, 10.487], [9.438, 2.857, 3.07], [10.075, 6.158, 9.243], [2.282, 6.273, 3.217], [4.974, 6.134, 3.79], [6.006, 3.771, 10.435], [7.835, 0.707, 6.486], [4.474, 5.082, 6.67], [7.359, 3.241, 5.151], [6.01, 8.364, 2.723], [9.503, 1.641, 0.456], [4.175, 8.624, 4.555], [1.102, 0.421, 1.504], [4.999, 0.2, 5.786], [7.145, 6.15, 5.376], [3.425, 2.46, 7.541], [4.407, 3.22, 4.269], [9.711, 6.793, 6.291], [2.043, 7.23, 10.193], [1.061, 8.429, 4.301], [6.913, 6.347, 8.344], [9.929, 3.992, 5.875], [7.289, 0.582, 3.745], [8.637, 4.346, 8.061], [6.654, 4.286, 2.867], [1.239, 3.411, 0.184], [1.934, 3.636, 5.354], [0.892, 3.888, 8.203], [10.71, 5.028, 3.572], [6.855, 1.825, 1.42], [10.08, 9.833, 10.134]], "Sn": [[2.661, 0.537, 8.49], [8.828, 10.544, 4.941], [9.862, 10.569, 1.196], [6.117, 7.786, 4.639], [1.351, 10.088, 3.167], [4.674, 3.09, 9.063], [4.056, 9.33, 6.496], [7.501, 2.496, 3.205], [5.484, 4.901, 1.342], [8.138, 5.655, 9.809], [3.83, 7.514, 2.868], [10.39, 5.272, 7.477], [4.836, 6.62, 7.981], [2.559, 4.335, 7.121]], "Zr": [[7.639, 2.199, 10.315], [1.064, 8.199, 6.536], [3.521, 8.653, 10.653], [8.487, 2.66, 6.794], [0.342, 6.987, 2.827], [0.04, 7.857, 10.227], [0.309, 2.731, 4.477]]}}, "structure_relaxed_by_dft": {"cubic_cell_side_angstrom": 10.76, "positions_angstrom": {"In": [[5.744, 4.568, 5.041], [6.887, 9.148, 10.051], [0.007, 2.513, 9.545], [10.426, 3.96, 1.561], [2.347, 5.283, 0.119], [9.831, 10.44, 8.149], [6.258, 0.399, 7.671], [8.954, 5.456, 4.639], [7.817, 7.712, 1.737], [5.993, 10.676, 2.078], [2.66, 1.892, 1.247], [3.789, 1.291, 4.566], [8.006, 7.76, 6.973], [2.853, 4.343, 3.513]], "O": [[3.662, 3.982, 1.434], [9.043, 6.944, 3.147], [2.315, 9.947, 9.932], [6.387, 2.551, 8.066], [6.787, 0.522, 9.764], [1.392, 6.022, 6.744], [10.078, 9.603, 6.236], [3.534, 1.758, 10.049], [10.035, 10.512, 3.273], [10.725, 8.568, 1.537], [9.024, 1.734, 8.62], [8.85, 4.047, 0.051], [2.74, 8.913, 1.987], [6.916, 6.084, 0.692], [7.742, 8.827, 5.081], [4.081, 0.839, 2.529], [0.261, 8.426, 8.274], [5.22, 9.578, 0.528], [1.445, 2.993, 2.724], [7.807, 9.4, 8.195], [9.81, 1.549, 5.481], [5.714, 8.04, 6.649], [1.747, 0.873, 4.396], [4.455, 10.321, 8.269], [5.042, 7.848, 9.489], [2.179, 10.031, 6.747], [3.178, 7.675, 7.252], [0.417, 5.958, 1.031], [3.631, 4.889, 9.057], [7.918, 9.796, 1.288], [0.777, 1.017, 8.377], [4.132, 6.537, 1.089], [8.55, 7.627, 10.473], [9.427, 2.864, 3.07], [10.076, 6.149, 9.233], [2.279, 6.265, 3.21], [4.941, 6.139, 3.842], [6.011, 3.772, 10.396], [7.827, 0.714, 6.468], [4.478, 5.084, 6.675], [7.384, 3.281, 5.124], [6.004, 8.336, 2.717], [9.494, 1.656, 0.465], [4.165, 8.646, 4.54], [1.105, 0.418, 1.499], [5.002, 0.204, 5.786], [7.141, 6.152, 5.375], [3.426, 2.449, 7.519], [4.413, 3.213, 4.275], [9.718, 6.785, 6.268], [2.045, 7.213, 10.168], [1.059, 8.422, 4.297], [6.92, 6.346, 8.316], [9.931, 3.978, 5.894], [7.28, 0.595, 3.736], [8.632, 4.336, 8.073], [6.624, 4.294, 2.849], [1.244, 3.399, 0.184], [1.951, 3.625, 5.36], [0.909, 3.899, 8.212], [10.718, 5.016, 3.593], [6.835, 1.832, 1.415], [10.068, 9.832, 10.13]], "Sn": [[2.665, 0.526, 8.497], [8.822, 10.54, 4.93], [9.853, 10.569, 1.198], [6.106, 7.778, 4.636], [1.354, 10.085, 3.167], [4.682, 3.076, 9.027], [4.044, 9.324, 6.482], [7.488, 2.509, 3.189], [5.477, 4.897, 1.307], [8.134, 5.653, 9.789], [3.825, 7.509, 2.872], [10.389, 5.269, 7.471], [4.851, 6.626, 7.974], [2.566, 4.339, 7.122]], "Zr": [[7.636, 2.207, 10.311], [1.061, 8.183, 6.527], [3.514, 8.64, 10.659], [8.463, 2.657, 6.796], [0.341, 6.971, 2.836], [0.042, 7.853, 10.223], [0.317, 2.736, 4.486]]}}, "run_times": ["r²SCAN response to a field in our DFT code, 4 runs (98 to 103 atoms): 27 to 34 s each on one H100."]}